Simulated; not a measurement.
{"formula": "CsNaPuF6", "space_group": "P-31c", "property": "band gap", "method": {"name": "HSE06, without phonons or spin–orbit coupling", "program": "dft", "known_error": "We have no test on such magnets, and in our tests on four magnetic dioxides of actinides HSE06 missed the measured gap by 0.3 eV on average."}, "notes": ["Spin–orbit coupling, which is left out, splits a partly filled f shell, and may change this gap markedly.", "The remaining notes are on the crystal's structure and ground state.", "A partly filled 5f shell has several states in r²SCAN, and a calculation can end in one that is up to 0.1 eV per atom above the lowest, with another gap and another ranking of the magnetic orders.", "r²SCAN puts the filled 5f levels of plutonium too high and the empty ones too low, so the real gap may be much wider than r²SCAN's, as it was by 1.5 to 2 eV in our tests of three dioxides.", "r²SCAN can choose the wrong magnetic order, or give one to a crystal that really has none."], "caution": "The crystal's structure or ground state is in some doubt; see the notes after the results.", "values": {"band_gap_eV": 3.99, "gap_type": "direct", "valence_top_at": "M", "conduction_bottom_at": "M", "least_direct_gap_eV": 3.99, "band_gap_with_spin_orbit_eV": null}, "structure": {"cell": {"a": 6.071, "c": 12.523}, "sites": [["Cs", "2b", 0, 0, 0], ["Na", "2c", "1/3", "2/3", 0.25], ["Pu", "2d", "2/3", "1/3", 0.25], ["F", "12i", 0.0175, 0.3879, 0.6563]], "relaxed_in": "r²SCAN", "starting_structure": "a calculated one from the Alexandria database"}, "ground_state": {"method": "r²SCAN", "program": "dft", "energy_above_hull_meV_per_atom": null, "band_gap_eV": 1.61, "band_gap_with_spin_orbit_eV": 1.32, "magnetic_order": "ferromagnetic", "kind_of_order_is_decided_in_this_method": false}, "notes_on_the_results": {"notes": ["Both edges belong to the majority spin.", "HSE06 with spin–orbit coupling isn't set up here for magnets. The change that the coupling makes in r²SCAN would leave a gap of 3.70 eV, but what it does to this partly filled shell there needn't hold in HSE06.", "The remaining notes are on the crystal's structure and ground state.", "The ground state's moments on plutonium are the spins alone, without the orbital moments that spin–orbit coupling brings. The real moments on plutonium, and their order, may be quite different, or they may vanish.", "The magnetic order is undecided, since the lowest states are too close to rank with confidence.", "A distortion to a lower symmetry strains the crystal by up to 2.4% and shifts atoms by up to 0.07 Å, which is averaged out in the structure that is given.", "A run with spin–orbit coupling can settle in several states, so it was started both afresh and from the saved density of a run without the coupling. The start from the density gives the values with the coupling, since it ended 60 meV per Pu atom below the fresh start, which had a gap of 1.58 eV. These starts can't rule out a still lower state. Each run that read the density was on the DFT code, and its time includes a repeat of the run that saved it."]}, "run_times": {"this_property": ["HSE06 single point with band energies, 2 runs (18 atoms, 24 k-points, bands at 3 k-points, spin-polarised): 8.1 to 9.1 min each on 16 vCPUs (Intel Xeon).", "PBEsol+U single point, 2 runs (18 atoms, 12 k-points, spin-polarised): 26 to 33 s each on 4 vCPUs (Intel Xeon).", "PBEsol+U search for the lowest filling of the orbitals (18 atoms, 12 k-points, spin-polarised, light settings): 1.8 min on 4 vCPUs (Intel Xeon).", "Together these used 4.8 vCPU-hours."]}}